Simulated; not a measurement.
{"formula": "TiTaW2", "space_group": "F-43m", "property": "Bader charges", "method": {"name": "r²SCAN, with Bader's analysis of the density", "program": "our DFT code", "known_error": "In our tests on over 100 crystals, our DFT code's and VASP's mean charges of an element differed by 0.01 e in the median, and by about 0.3 e at most, in perchlorates, where our DFT code's match a calculation with all the electrons."}, "notes": ["Sites are numbered by element in the order of the structure's list, and are given only where an element's atoms differ by 0.05 e or more.", "A Bader charge is not an oxidation state: in a salt it's usually smaller, and in an alloy it also counts how the atoms share the space.", "Our own script averages the atoms' charges, and gives any maximum of the density on a bond between two like atoms of a non-metal or metalloid to those atoms.", "Electrons between the atoms, as in an electride, count as an atom's unless the density has a maximum there.", "The values leave out spin–orbit coupling."], "structure": {"cell": {"a": 6.397}, "sites": [["Ti", "4a", 0, 0, 0], ["Ta", "4c", 0.25, 0.25, 0.25], ["W", "4b", 0.5, 0.5, 0.5], ["W", "4d", 0.75, 0.75, 0.75]], "relaxed_in": "r²SCAN", "starting_structure": "a calculated one from the Open Quantum Materials Database"}, "values": {"mean_charges_e": {"Ti": 1.15, "Ta": 0.37, "W": -0.76}, "charges_of_unlike_sites_e": {"W1": -0.79, "W2": -0.74}, "mean_basin_volumes_Å3": {"Ti": 10.0, "Ta": 16.3, "W": 19.6}}, "ground_state": {"method": "r²SCAN", "program": "our DFT code", "energy_above_hull_meV_per_atom": 69, "magnetic_order": "none"}, "run_times": {"this_property": ["Our DFT code, r²SCAN single point with Bader charges (4 atoms, 15×15×15 k-mesh): 21 s on 4 vCPUs (AMD EPYC)."]}}